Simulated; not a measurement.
{"what": "Modifying a surface, as before an etch: H replaced by Br, on Ge(100)-(2×1), with one H on each dimer atom", "coverage": "4 exchanges in the cell, which is 3.1 per nm², or 1/2 for each (1×1) cell of the unreconstructed face", "series": "The coverage changes, through 1, 2, 4, 6 and 8 in the cell.", "method": "Plane-wave PAW DFT in our DFT code, with a smooth cutoff centred on 570 eV, a Γ-centred 3×3 mesh, a dipole correction, and Gaussian smearing of 0.02 eV, extrapolated to zero. Slabs and gases were relaxed in r²SCAN+rVV10. RPBE, rev-vdW-DF2 and HSE06 are single points on the r²SCAN+rVV10 structures and lattice, and of those only rev-vdW-DF2 has dispersion. The cell keeps the untreated lattice, so a modified layer can be strained. Energies have no zero-point, thermal or spin–orbit terms, and none is a barrier. Each slab's energy had a search for lower electronic states, spin-polarised ones included (a lighter one in HSE06). Each gas is the lowest of a few shapes, in each functional's own lowest spin, which needn't be the measured ground state.", "starting_surface": "Ge₅₆H₂₄, over 128.0 Å². The slab was cut from the bulk crystal, with 7 atomic layers and an H-capped back. The lowest 2 layers and their H are held.", "search": "Basin hopping with short anneals, on the learned potentials PET-MAD-XS and PET-MAD-S (1.6), which have no spin, tried 7,843 structures, with the added atoms on the surface, in its bonds and beneath it. The lowest structures on like materials, from other starting surfaces and with other added elements were also tried here, first on a learned potential. The surface's own atoms could move, but none was added or lost beyond the exchange, which fixes only the net composition. A structure didn't count if a molecule had come off (but for a hydride that hydrogen bonds hold), if two like added atoms had bonded, if one lay among the held atoms, or if it stood over 6 Å above the starting top. DFT calculated 16 of them and relaxed 5, with PET-MAD-S choosing the optimiser's steps. The lowest in this cell needn't be the real surface's form, nor one that it can reach.", "known_errors": "This kind's check against measurements passed for structures, and missed for energies and levels. In r²SCAN+rVV10, 25 bond lengths of adatoms on metals, Si and Ge were off by a mean 1.3% (0.03 Å), and the commonest site was right in all 30 layers, though for I on Ni(100) the lowest structure was a rebuilt one, and not the measured overlayer. It overbound H, O, Cl and I on metals by a mean 12% of the bond to the free atom (0.41 eV in 14 cases, against a mark of 8%), and by 28% in the four with a halogen. On those 14, rev-vdW-DF2 erred by 12% and RPBE by 5%. They take the lowest calculated coverage, which can be below the measured one. In r²SCAN+rVV10, eight changes of a work function, ionisation energy or electron affinity were off by a mean 38% (0.51 eV, against a mark of 25%), and 11 of 12 measured signs were right. The largest error was 87% (2.6 eV), for O on diamond, where the search found a rebuilt layer that the real surface needn't have. No binding energy was checked on a semiconductor. Against nine measured enthalpies of reactions among main-group gases, the bare electronic energies were off by a mean 2% (0.16 eV) in r²SCAN+rVV10, 8% in RPBE, 5% in rev-vdW-DF2 and 2% in HSE06. Against four of tungsten's fluorides, which also lack spin–orbit coupling, r²SCAN+rVV10 overbound by a mean 7% (0.9 eV). Removal energies haven't been checked against measurements, and aren't etch rates. They can jump by several eV between coverages, with how well the hole heals. Of about 1,600 whose remaining atoms another calculation also reached, a fifth were over 10% lower with the rest in its lowest known form. RPBE's removal energies can be far below the others'. In one test each on Si, TiN and HfO₂, relaxing the slabs in RPBE at its own volume raised them by 1, 5 and 19% (up to 0.65 eV), which closed under a fifth of that difference. A second search, twice as hard and from another seed, ended over 0.05 eV a cell above or below the first in 3 of 78 plain overlayers, and in 33 of 76 rebuilt layers. Those 33 differed by a median 3% of the mean reaction energy (0.04 eV), and four by over 10%. On the same structures and one k-point, VASP differed from our DFT code by a mean 0.7% in both 173 reaction energies (0.01 eV) and 100 removal energies (0.03 eV).", "lowest_structure_in_r²SCAN+rVV10": "The added atoms lie on the surface, and break none of its back bonds.", "reaction_energies_eV (negative is downhill)": [{"reaction": "H(surface) + HBr(g) → Br(surface) + H₂(g)", "mean_from_the_starting_surface": {"r²SCAN+rVV10": -0.87, "RPBE": -0.68, "rev-vdW-DF2": -0.89, "HSE06": -0.66}, "methods_on_its_sign": "they agree", "mean_from_2_to_4_in_the_cell": {"r²SCAN+rVV10": -0.85, "RPBE": -0.63, "rev-vdW-DF2": -0.86, "HSE06": -0.63}}, {"reaction": "H(surface) + 1/2 Br₂(g) → Br(surface) + 1/2 H₂(g)", "mean_from_the_starting_surface": {"r²SCAN+rVV10": -1.39, "RPBE": -1.16, "rev-vdW-DF2": -1.33, "HSE06": -1.21}, "methods_on_its_sign": "they agree"}], "taking_off_an_atom": {"about": "The energy to take one atom of the surface into the gas, alone or with ligands from within 5 Å. PET-MAD-S ranked up to 12 unlike atoms that have enough within that reach, mostly with only their own and the nearest others, and DFT relaxed what the easiest of those left behind. That had no further search, so each value is an upper bound on its reaction's energy in this cell. A lone atom was taken from a modified site. Bonds and moves are net changes, since a like atom can drop into the hole. Only these products were tried.", "from_this_surface": [{"leaves_as": "GeBr(g)", "its_unpaired_electrons_in_r²SCAN+rVV10": 1, "energy_eV": {"r²SCAN+rVV10": 5.14, "RPBE": 3.68, "rev-vdW-DF2": 4.39, "HSE06": 4.85}, "methods_on_the_sign": "they agree", "bonds_cut": {"Ge–Ge": 3}, "its_ligands": "It had 1 of its 1 ligand already.", "atoms_tried": 3, "largest_move_of_the_rest_Å": 1.34}, {"leaves_as": "GeBr₂(g)", "its_unpaired_electrons_in_r²SCAN+rVV10": 0, "energy_eV": {"r²SCAN+rVV10": 4.21, "RPBE": 2.49, "rev-vdW-DF2": 3.26, "HSE06": 3.71}, "methods_on_the_sign": "they agree", "bonds_cut": {"Ge–Ge": 3, "Ge–H": 1, "Ge–Br": 2}, "net_bonds_gained_by_the_rest": {"Ge–H": 1}, "its_ligands": "It had none of its 2 ligands, and took 2 from other atoms.", "atoms_tried": 1, "largest_move_of_the_rest_Å": 2.01}], "from_the_starting_surface": [{"leaves_as": "GeH(g)", "its_unpaired_electrons_in_r²SCAN+rVV10": 1, "energy_eV": {"r²SCAN+rVV10": 5.78, "RPBE": 4.53, "rev-vdW-DF2": 5.07, "HSE06": 5.62}, "methods_on_the_sign": "they agree", "bonds_cut": {"Ge–Ge": 3}, "its_ligands": "It had 1 of its 1 ligand already.", "atoms_tried": 3, "largest_move_of_the_rest_Å": 1.47, "with_the_rest_in_its_lowest_known_form": {"about": "Another calculation reached a lower structure of the remaining atoms, by taking GeI off the surface with H replaced by I (1 in the cell). Getting there from this one may take several hops, which weren't calculated.", "energy_eV": {"r²SCAN+rVV10": 5.58, "RPBE": 4.3, "rev-vdW-DF2": 4.84, "HSE06": 5.41}}}]}, "the_modified_layer": {"about": "All in r²SCAN+rVV10, as means over each group. For the surface's own atoms, two numbers are the values before and after the modification. Bonds are judged by distance. A back bond joins two of the starting surface's atoms, other than H and terminal groups, and counts as broken once it's 25% longer or another atom has gone into it. ICOHP (more negative for a stronger covalent bond, and not a bond energy) and the bond order ICOBI come from our DFT code's own, still provisional projection, and compare only between bonds of the same elements. Bader's charges are left out where their basins are in doubt. Löwdin's depend on the projection, and show only trends.", "added_atoms": [{"atoms": "4 Br, bonded to 1 Ge", "height_over_those_Å": 2.16, "Bader_charge_e": -0.46, "Löwdin_charge_e": -0.19, "Br–Ge": {"length_Å": 2.331, "ICOHP_eV": -5.64, "ICOBI": 0.9}}], "lowest_and_highest_added_atom_over_the_starting_top_Å": [0.66, 0.66], "mean_distance_to_the_nearest_like_added_atom_Å": {"Br": 5.5}, "the_surface's_atoms": [{"atoms": "4 Ge, bonded to 1 Br of the added atoms", "rise_Å": -0.06, "Bader_charge_e": [0.31, 0.38], "change_of_Löwdin_charge_e": 0.14, "back_bonds_an_atom": {"before": 3.0, "kept": 3.0}, "kept_back_bonds": {"to": "Ge", "length_Å": [2.463, 2.469], "ICOHP_eV": [-5.08, -5.03], "ICOBI": [0.9, 0.859]}}], "broken_back_bonds_in_the_cell": 0}, "levels_eV": {"about": "The edges are the highest filled and lowest empty levels on the mesh, from the vacuum over the top face. The whole slab's are often states of its untreated back, so the upper half's take only levels with a third or more of their weight above about the starting slab's middle, and can jump by 1 eV or more as a level crosses that share. They are a thin slab's, which may be surface states, and aren't the bulk's ionisation energy or electron affinity.", "edges": {"r²SCAN+rVV10": {"before": {"whole_slab": [-4.92, -3.54], "upper_half": [-4.92, -3.54]}, "after": {"whole_slab": [-5.83, -4.43], "upper_half": [-5.83, -4.43]}}, "HSE06": {"before": {"whole_slab": [-5.09, -3.35], "upper_half": [-5.09, -3.35]}, "after": {"whole_slab": [-6.04, -4.26], "upper_half": [-6.04, -4.26]}}}, "rise_of_the_vacuum_level_over_the_held_atoms'_potential": {"r²SCAN+rVV10": 0.93, "RPBE": 0.87, "rev-vdW-DF2": 0.86, "HSE06": 0.97}}, "other_structures": {"others_that_r²SCAN+rVV10_relaxed_to_within_0.01_to_0.2_eV_a_cell": 3, "some_with_other_sites_or_bonds (which needn't be the next lowest)": [{"r²SCAN+rVV10_energy_above_this_one_eV_a_cell": 0.77, "added_atoms": "3 Br bonded to 1 Ge; 1 Br bonded to 2 Ge. Broken bonds of the surface's own: 1."}]}, "structure": {"about": "Relaxed in r²SCAN+rVV10, in Cartesian Å, and without its 56 deepest atoms.", "cell": [[11.313, 0.0, 0.0], [0.0, 11.313, 0.0], [0.0, 0.0, 30.0]], "added": ["Br 11.23 0.08 13.37", "Br 5.58 5.74 13.37", "Br 5.74 11.24 13.37", "Br 0.08 5.58 13.37"], "others": ["H 8.64 8.33 12.74", "H 2.99 2.67 12.74", "H 8.33 2.99 12.74", "H 2.67 8.65 12.74", "Ge 9.00 7.97 11.29", "Ge 3.34 2.31 11.29", "Ge 7.97 3.35 11.29", "Ge 2.31 9.00 11.29", "Ge 0.54 10.77 11.21", "Ge 6.20 5.12 11.21", "Ge 5.12 0.54 11.21", "Ge 10.77 6.20 11.21", "Ge 9.96 9.81 10.00", "Ge 4.30 4.15 10.00", "Ge 7.16 7.01 10.00", "Ge 1.51 1.36 10.00", "Ge 4.15 9.96 10.00", "Ge 9.81 4.30 10.00", "Ge 7.01 1.51 10.00", "Ge 1.36 7.17 10.00"]}, "beyond_DFT": {"method": "The RPA is exact exchange and the random-phase approximation's correlation on PBEsol's orbitals, in our DFT code, as single points without spin on the r²SCAN+rVV10 structures, and rSE adds renormalised single excitations. The slabs have one shifted k-point, or 2×2 where that needed a large correction, and 10 Å or more of vacuum, and the response a cutoff of 200 eV, with our DFT code's own corrections for the mesh and that cutoff. A 2×2 mesh moved three such energies by at most 2%, and six with large corrections by 1 to 22% (about 0.02 eV at most). 400 eV moved three on Si(100) by about 1%. These values haven't been checked against measurements.", "k_mesh": "1×1", "reaction": "H(surface) + HBr(g) → Br(surface) + H₂(g)", "mean_from_the_starting_surface_eV": {"RPA": -0.86, "RPA+rSE": -0.93}}, "run_times": ["r²SCAN+rVV10 relaxation of the starting surface in our DFT code, with other functionals' single points (80 atoms): 1,788 s on 16 vCPUs (Intel Xeon).", "r²SCAN+rVV10 relaxations of a gas in our DFT code, with other functionals' single points, 6 runs (2 to 3 atoms): 29 to 864 s each on 8 vCPUs (AMD EPYC, Intel Xeon).", "relaxations with the treatment undone, on the learned potential PET-MAD-S (1.6): 46 s on 16 vCPUs (Intel Xeon).", "r²SCAN+rVV10 relaxations of the surfaces that products leave behind, in our DFT code, with other functionals' single points, 2 runs (78 atoms): 8,204 to 9,468 s each on 16 vCPUs (Intel Xeon).", "HSE06 single points in our DFT code, from r²SCAN+rVV10's states, 2 runs (80 atoms): 100 to 145 s each on one H100.", "a look for atoms to remove, on the learned potential PET-MAD-S (1.6), 2 runs: 40 to 42 s each on 16 vCPUs (Intel Xeon).", "basin hopping on the learned potentials PET-MAD-XS and PET-MAD-S (1.6), 2 runs (80 atoms): 747 to 981 s each on 16 vCPUs (AMD EPYC, Intel Xeon).", "r²SCAN+rVV10 relaxations of a coverage's candidates in our DFT code, with other functionals' single points (80 atoms): 2,138 s on 16 vCPUs (AMD EPYC).", "relaxations with a learned potential, and not DFT, 3 runs (80 atoms): 1 s each on one shared H100.", "the RPA on PBEsol's orbitals, in our DFT code, 3 runs (2 to 80 atoms): 11 to 52 s each on one H100.", "the RPA on PBEsol's orbitals, in our DFT code (2 atoms): 13 s on one H200."]}